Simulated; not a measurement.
{"formula": "YAu3Zn2", "space_group": "P6_3/mmc", "property": "optical response and colour of a metal", "method": {"name": "r²SCAN", "program": "dft", "known_error": "In our tests on 21 metals, its reflectance near 633 nm missed the measured one by 4 percentage points in the median, but by 19 to 28 in copper, TiN and AuAl₂, and in an earlier test by 38 in VN."}, "notes": ["The spectrum is that of independent particles, without local fields or spin–orbit coupling. The free electrons' damping isn't calculated, but taken as 0.1 eV. The transitions between bands are smeared by 0.1 eV, and their lifetimes, which would smooth peaks and dips, are left out.", "A reflectance is a flat surface's at normal incidence, and the colour is that of its mirror reflection in daylight. They and ε are means over polarisations. The film is free-standing and has that mean ε, and the sunlight is AM1.5G. The sphere is far smaller than the wavelength, and a value for a range is a mean over photon energy.", "r²SCAN puts the filled d bands of Au too high, so any transitions from them begin too low, in a true metal by some tenths of an eV.", "The lowest plasmon is taken as the first energy at which ε₁ rises through zero with an ε₂ under 2, or under 5 if that zero is sharp. The strongest peak of energy loss can lie far higher. Over 8 eV ε₁ often grazes zero, so the plasmon can be many eV wide, and another zero could have counted. Its energy hasn't been tested against measurement."], "values": {"unscreened_plasma_energy_of_free_electrons_eV": 5.57, "polarisation_of_plasmon_and_onset": "none, as they are those of the mean ε", "lowest_plasmon_eV": 11.79, "interband_onset_eV": null, "reflectance_percent": {"450 nm": 52, "550 nm": 69, "633 nm": 71, "650 nm": 71}, "permittivity_at_633_nm": {"ε1": -14, "ε2": 18}, "interband_ε2": {"0.5 eV": 65, "0.75 eV": 63, "1 eV": 39, "1.25 eV": 30, "1.5 eV": 25, "2 eV": 16, "3 eV": 7.1, "5 eV": 6.3}, "plasmonic_quality_−ε1/ε2_at_633_nm": 0.78, "colour_CIELAB": {"L*": 86, "a*": -2, "b*": 14, "C*": 14}, "sunlight_absorbed_by_an_opaque_piece_percent": 30, "daylight_through_a_10_nm_film_percent": 30, "width_of_hyperbolic_range_eV": 0.0, "absorption_of_a_small_sphere_in_water_um2_per_um3": {"400 to 700 nm": 22, "700 to 1350 nm": 3.6}, "mean_interband_ε2_from_800_to_2500_nm": 44}, "structure": {"cell": {"a": 4.465, "c": 12.87}, "sites": [["Y", "2b", 0, 0, 0.25], ["Au", "2a", 0, 0, 0], ["Au", "4f", "1/3", "2/3", 0.1303], ["Zn", "4f", "1/3", "2/3", 0.5806]], "relaxed_in": "r²SCAN", "starting_structure": "a calculated one from the Alexandria database"}, "ground_state": {"method": "r²SCAN", "program": "dft", "energy_above_hull_meV_per_atom": 10, "magnetic_order": "none"}, "notes_on_the_results": {"notes": ["The mean ε₁ first rises through zero at 7.74 eV, but with an ε₂ of 3.2 that is too damped to count as a plasmon. With such a loss a zero counts only if its width is under a fifth of its energy, and this one's width is 3.04 eV. The lowest zero that is sharp, or has little loss, is the plasmon at 11.79 eV.", "Up to 8 eV, the mean ε₂ of the transitions between bands has a local peak of 8.4 at 3.4 eV. It is already over 1 at 0.3 eV, the lowest energy that is looked at, so no onset is given. A clear window, in which it stays under 1 just above the plasmon, is looked for only where the plasmon lies under 5 eV.", "The absorption of a small sphere of it in water has no strong, clear peak between 0.5 and 5 eV, but rises to 71 μm² per μm³ by 5 eV. The sphere's plasmon needs ε₁ near −3.5 and a small ε₂.", "From 4.31 eV to 5.69 eV, ε₁ is negative for one polarisation and positive for another, and that is the widest of several such stretches. But to count as hyperbolic it has to be larger in size than ε₂ in both, and no such range is 0.05 eV wide. Within that stretch it comes nearest at 4.60 eV, where ε is −2.1 + 7.5i across c and 1.2 + 4.7i along c."]}, "run_times": {"this_property": ["r²SCAN single point with independent-particle optics (12 atoms, 400 k-points, 169 bands, k·p interpolation between the k-points): 2.4 min on 4 vCPUs (AMD EPYC)."]}}